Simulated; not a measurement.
{"material": "Im-3m Cs(100) on Fm-3m TaN(100)", "family": "joints between two conductors", "design": {"substrate": "TaN Fm-3m", "film": "Cs", "fit": 1}, "method": "One abrupt interface between two stoichiometric slabs in vacuum, at 0 K, with the film strained to the substrate. Indices are on the axes of each space group's standard setting. Each crystal was relaxed beforehand in r²SCAN+rVV10 in VASP. The learned potential PET-MAD ranked its faces and endings, and with D3 chose the arrangement, and but for magnetic metals and some other magnets set the film's thinning and inner displacements and each slab's far face, which DFT holds as they are. r²SCAN+rVV10 in our DFT code (PAW, 480 eV, dipole correction) relaxed up to 6 Å on each side of the interface, and the same atoms of each slab alone, for up to three pairs of endings. The values are those of the pair with the highest work of separation less the cost of its two cuts, which is the potential's less what the bare slabs gain in DFT.", "check_against_measurements": {"summary": "The works were compared with published values for 30 pairs. The 6 pairs of solid elements, whose values rest on estimated surface energies, were 0.27 J/m² off (root mean square), but the 24 of a metal on a carbide, nitride or boride, mostly measured as liquid drops and then raised by 28% (the median by which the solid metals' calculated surface energies exceed their liquids' measured surface tensions), were 1.3 J/m² too high on average, and their differences hardly beat predicting none (1.15 against 1.26 J/m²). The work functions of 41 faces, nearly all of elements, were 0.31 eV off, and 0.11 eV too low on average. Works between other compounds, and the distance, are unchecked. About a fifth of the library was added after this comparison: most of its magnets, ordered alloys and semimetals, every crystal of over 24 atoms, and those with Pr, Nd or a noble gas.", "properties": {"work of separation": {"bar": "missed, with an error in a change of 1.18 J/m², against a bar of 0.45 and 1.44 for predicting no change", "least_change_taken_as_resolved": "1.45 J/m²"}, "contact potential": {"bar": "missed, with an error in a change of 0.41 eV, against a bar of 0.30 and 0.82 for predicting no change", "least_change_taken_as_resolved": "0.45 eV"}}}, "warnings": ["Nothing tests how far the two crystals would react in time, or whether this interface could be grown. Other faces, endings or oxygen contents can give very different values."], "caution": "Some of these results are doubtful; see the notes after them.", "substrate": {"formula": "TaN", "space_group": "Fm-3m", "lattice_lengths_A": [4.389, 4.389, 4.389], "face": "(100)", "cells_in_the_ending": 1, "outer_planes_before_relaxing": "TaN, TaN at 2.2 Å", "on_the_relaxed_bare_face": "each element's outermost atom lies at a depth of 0.0 Å for N and 0.4 Å for Ta", "bare_work_function_eV": 3.04}, "film": {"formula": "Cs", "space_group": "Im-3m", "lattice_lengths_A": [6.161, 6.161, 6.161], "face": "(100)", "cells_in_the_ending": 1, "outer_planes_before_relaxing": "Cs, Cs at 3.1 Å", "note": "The lattice lengths are the unstrained crystal's, and the bare levels the strained film's.", "bare_work_function_eV": 2.04}, "fit": "1 cell of Cs(100) on 4 of TaN(100), with [010] along [011], in 38.5 Å² and 52 atoms; the film is strained by +0.7% and +0.7% in the plane and −0.8% along its normal", "values": {"work_of_separation_J_per_m2": 0.59, "shortest_distance_across_A": 3.03, "contact_potential_eV": -1.0}, "standard_errors": {}, "definitions": {"work_of_separation_J_per_m2": "The energy to part the interface into two relaxed slabs, with the film still strained.", "shortest_distance_across_A": "The shortest distance between an atom of the substrate and one of the film.", "contact_potential_eV": "The film's work function less the substrate's, on the bare faces that join."}, "search": ["the learned potential PET-MAD, with D3's dispersion, relaxed 32 placings, and has a work of separation of 0.24 J/m² for this one", "TaN ends, before relaxing and in one cell of its face, in TaN, TaN at 2.2 Å"], "other_endings": [], "bonding": "shortest distance across 3.03 Å (Cs–N, the film's atom first); contacts within 1.17 times their covalent radii and 0.7 Å of both atoms' shortest: Cs–N 5.2 per nm² at 3.03–3.26 Å", "structure": {"cell_A": [[6.206, 0.0, 0.0], [0.0, 6.206, 0.0], [0.0, 0.0, 35.84]], "symbols": "Ta N Ta N Ta N Ta N Ta N Ta N Ta N Ta N Ta N Ta N Ta N Ta N Ta N Ta N Ta N Ta N Ta N Ta N Ta N Ta N Ta N Ta N Ta N Ta N Cs Cs Cs Cs", "substrate_atoms": 48, "positions_from_the_learned_potential_A": [[1.27, 1.45, 6.97], [5.93, 6.11, 6.61], [5.97, 6.13, 8.89], [1.31, 1.48, 9.14], [1.26, 1.46, 11.36], [5.91, 6.11, 11.15], [5.9, 0.02, 13.35], [1.4, 1.43, 13.62], [1.38, 1.45, 15.83], [5.9, 0.04, 15.59], [5.97, 6.13, 17.77], [1.32, 1.49, 18.13], [1.27, 4.55, 6.97], [5.93, 3.0, 6.61], [5.97, 3.02, 8.89], [1.31, 4.58, 9.14], [1.26, 4.57, 11.36], [5.91, 3.01, 11.15], [6.05, 2.99, 13.35], [1.24, 4.69, 13.63], [1.26, 4.66, 15.83], [6.04, 2.98, 15.58], [5.97, 3.06, 17.77], [1.29, 4.6, 18.18], [4.38, 1.45, 6.97], [2.83, 6.11, 6.61], [2.87, 6.13, 8.89], [4.42, 1.48, 9.14], [4.36, 1.46, 11.36], [2.8, 6.11, 11.15], [2.94, 6.09, 13.35], [4.34, 1.59, 13.62], [4.36, 1.56, 15.84], [2.95, 6.1, 15.58], [2.85, 6.09, 17.76], [4.39, 1.49, 18.11], [4.38, 4.55, 6.97], [2.83, 3.0, 6.61], [2.87, 3.02, 8.89], [4.42, 4.58, 9.14], [4.36, 4.57, 11.36], [2.8, 3.01, 11.15], [2.8, 3.13, 13.35], [4.5, 4.53, 13.63], [4.48, 4.55, 15.83], [2.8, 3.13, 15.58], [2.83, 3.1, 17.76], [4.42, 4.6, 18.17], [0.29, 4.63, 29.23], [3.39, 1.52, 26.18], [0.23, 4.59, 22.93], [3.31, 1.49, 21.03]], "relaxed_positions_A": [[1.27, 1.45, 6.97], [5.93, 6.11, 6.61], [5.97, 6.13, 8.89], [1.31, 1.48, 9.14], [1.26, 1.46, 11.36], [5.91, 6.11, 11.15], [5.98, 0.08, 13.37], [1.48, 1.46, 13.56], [1.27, 1.44, 15.76], [5.86, -0.08, 15.61], [6.07, 6.04, 17.75], [1.31, 1.48, 18.07], [1.27, 4.55, 6.97], [5.93, 3.0, 6.61], [5.97, 3.02, 8.89], [1.31, 4.58, 9.14], [1.26, 4.57, 11.36], [5.91, 3.01, 11.15], [6.0, 2.86, 13.36], [1.17, 4.58, 13.56], [1.27, 4.6, 15.75], [6.01, 3.04, 15.59], [6.06, 3.14, 17.75], [1.28, 4.59, 18.55], [4.38, 1.45, 6.97], [2.83, 6.11, 6.61], [2.87, 6.13, 8.89], [4.42, 1.48, 9.14], [4.36, 1.46, 11.36], [2.8, 6.11, 11.15], [2.88, 5.97, 13.38], [4.27, 1.47, 13.52], [4.42, 1.59, 15.73], [2.91, 6.16, 15.61], [2.71, 6.0, 17.74], [4.38, 1.48, 17.79], [4.38, 4.55, 6.97], [2.83, 3.0, 6.61], [2.87, 3.02, 8.89], [4.42, 4.58, 9.14], [4.36, 4.57, 11.36], [2.8, 3.01, 11.15], [2.86, 3.18, 13.37], [4.59, 4.57, 13.54], [4.38, 4.48, 15.72], [2.77, 2.99, 15.6], [2.71, 3.16, 17.74], [4.4, 4.61, 18.02], [1.17, 4.51, 28.76], [4.27, 1.4, 25.71], [1.09, 4.52, 21.8], [4.15, 1.42, 20.81]], "largest_force_eV_per_A": 0.095}, "notes_on_the_results": {"warnings": ["The joined cell has rearranged, moving an atom of Cs in Cs by 1.2 Å, and another search could end elsewhere."]}, "run_times": ["structure search with the learned potential PET-MAD and D3 (52 atoms): 104 s on 16 vCPUs (Intel Xeon).", "r²SCAN+rVV10 relaxation of a slab in our DFT code, 3 runs (4 to 52 atoms): 23 to 1,832 s each on 16 vCPUs (Intel Xeon).", "r²SCAN+rVV10 single point of a slab in our DFT code, 2 runs (4 to 52 atoms): 25 to 369 s each on 16 vCPUs (Intel Xeon).", "r²SCAN+rVV10 relaxation of a slab in our DFT code (48 atoms): 183 s on 16 vCPUs (Intel Xeon).", "r²SCAN+rVV10 single point of a slab in our DFT code (48 atoms): 115 s on 16 vCPUs (Intel Xeon)."]}